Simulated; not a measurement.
{"conductor": "Cu (fcc)", "space_group": "Fm-3m (225)", "shape": "a free-standing (110) film", "atoms_in_the_bare_cut's_repeat": "Cu9", "cover_on_the_upper_face": "O", "nominal_thickness_nm_at_r²SCAN's_lattice": 1.14, "series": ["The (110) films of Cu (fcc), with O on the upper face", "Covers on the 1.14 nm (110) film of Cu (fcc)"], "about": "The ballistic conductance counts the channels that are open along the current, with the atoms at rest. It's the most that this perfect periodic structure could pass, with ideal contacts, and isn't a resistivity: a real line conducts far less once it's longer than a mean free path, and roughness can scatter its surface's states most.", "method": "Plane-wave PAW DFT in VASP, in r²SCAN, PBEsol and RPBE, at 450 eV, with the datasets O and Cu, about 13 Å of vacuum and no dipole correction. The structure is r²SCAN's, and in PBEsol and RPBE it's scaled evenly to that method's own bulk volume, without being relaxed again. The self-consistent run, which gives the work function, has a Gaussian smearing of 0.06 eV, and k-points that span 96 Å or more. In its fixed potential we took the bands and their slopes at 126 k-points in r²SCAN. Our own script then continued each level linearly across its cell of that mesh, found the chemical potential at 300 K, and averaged the number of open channels over the electrons' energies. The bulk's values are calculated likewise, along the same direction. The nominal thickness is that of a layer that holds the conductor's atoms at the bulk's mean volume for an atom. The adsorption energy is over the bare film and half of a molecule of O2, at 0 K and with no zero-point energy, so a negative one binds. 1 fΩ m² is 10⁻¹⁵ Ω m², and one quantum is 77.5 µS.", "structure_found_by": "It's a flat cut through the crystal. It keeps r²SCAN's bulk lattice along its plane, in the shortest repeat. PBEsol relaxed all its atoms, both as cut and from a shaken start with no symmetry. The shaken one ended no lower, to within 5 meV, so r²SCAN then relaxed the other. Longer repeats and other packings weren't searched, so it needn't be the lowest form, and a real film might reconstruct or break up. One O atom in each 2 of those repeats was then set on the upper face at 6 places in turn, and the whole film was shaken and relaxed in PBEsol. Those ended up to 0.11 eV apart, and r²SCAN relaxed the lowest, in any symmetry that it nearly had and that cost it no energy. It did the same for the next that was over 0.02 eV higher, and this is the lower of the two. Other coverages, other orders and starts beneath the face weren't tried. The cover has one atom in every 2 repeats of the bare film, or 5.5 per nm². It's perfectly ordered, so it changes the bands but scatters nothing. Its atoms lie 4.4 Å apart, in rows that are 4.1 Å apart and run at 55° to [1-10] and 35° to [001]. r²SCAN's relaxation has 0.1 eV of smearing, and k-points that span 40 Å or more. With those it also tried a start with parallel moments and one with mixed signs. No moment of 0.1 μB stayed that lowers the cell by 3 meV, so the final runs start with no spin.", "tests": "Our sums gave free electrons' exact conductance within 1% in one, two and three dimensions, but they can miscount at a node or a small gap, usually upwards, unless the mesh there is very fine. Several metals' bulk conductances are within about 1% of those that a second code, our DFT code, gave by another method, and CoSi's and CuAl2's within 3%. A finer mesh moved most tested bulks' by at most about 1%. In seven films, of Cu, Ru, Mo, NiAl, MoP, CoSi and NbAs, a cutoff of 600 eV, 5 Å more vacuum, denser k-points or a finer mesh for the bands moved r²SCAN's conductance by at most 1.1%, its excess energy by 0.4% and its work function by 0.03 eV (0.7%). ", "lab_check": "The conductance hasn't been checked against measurements. The work functions missed our check, on 24 clean faces of ten elements, in films of 1.5 nm or more, against Derry, Kern and Worth's recommended values (as arXiv:1902.07811 quotes them). On average r²SCAN's were 0.28 eV (5.9%) off, PBEsol's 0.20 eV (4.2%) and RPBE's 0.41 eV (8.7%), mostly too low, where our mark was 5%. Their changes between faces were 38 to 43% off, against a mark of 35%, though about 89% had the right sign.", "results": {"r²SCAN": {"ballistic_conductance_along": {"[1-10]": {"in_quanta_of_2e2_over_h_per_nm_of_width": 9.68, "per_area_of_the_cross_section_per_fOhm_m2": 0.659, "the_bulk's_per_fOhm_m2": 1.17, "over_the_bulk's": 0.561, "over_the_bare_film's": 0.563, "quanta_with_the_chemical_potential_shifted_by_eV": {"-0.2": 8.35, "-0.1": 8.92, "+0.1": 10.3, "+0.2": 9.96}, "conductivity_over_the_bulk's_if_all_states_had_one_lifetime": 0.387}, "[001]": {"in_quanta_of_2e2_over_h_per_nm_of_width": 9.12, "per_area_of_the_cross_section_per_fOhm_m2": 0.621, "the_bulk's_per_fOhm_m2": 1.11, "over_the_bulk's": 0.561, "over_the_bare_film's": 0.645, "quanta_with_the_chemical_potential_shifted_by_eV": {"-0.2": 9.1, "-0.1": 9.39, "+0.1": 10.1, "+0.2": 10.8}, "conductivity_over_the_bulk's_if_all_states_had_one_lifetime": 0.323}}, "density_of_states_at_the_chemical_potential_per_eV_and_atom_of_the_conductor": 0.292, "the_bulk's_density_of_states": 0.282, "mean_of_the_two_faces'_work_functions_eV": 4.96, "adsorption_energy_eV_per_atom": -1.71}, "PBEsol": {"lengths_scaled_by": 0.9966, "ballistic_conductance_along": {"[1-10]": {"in_quanta_of_2e2_over_h_per_nm_of_width": 9.78, "per_area_of_the_cross_section_per_fOhm_m2": 0.668, "the_bulk's_per_fOhm_m2": 1.18, "over_the_bulk's": 0.564, "over_the_bare_film's": 0.565, "quanta_with_the_chemical_potential_shifted_by_eV": {"-0.2": 8.62, "-0.1": 8.88, "+0.1": 10.6, "+0.2": 10.1}, "conductivity_over_the_bulk's_if_all_states_had_one_lifetime": 0.388}, "[001]": {"in_quanta_of_2e2_over_h_per_nm_of_width": 9.23, "per_area_of_the_cross_section_per_fOhm_m2": 0.63, "the_bulk's_per_fOhm_m2": 1.12, "over_the_bulk's": 0.564, "over_the_bare_film's": 0.65, "quanta_with_the_chemical_potential_shifted_by_eV": {"-0.2": 9.07, "-0.1": 9.4, "+0.1": 10.3, "+0.2": 10.8}, "conductivity_over_the_bulk's_if_all_states_had_one_lifetime": 0.325}}, "density_of_states_at_the_chemical_potential_per_eV_and_atom_of_the_conductor": 0.306, "the_bulk's_density_of_states": 0.295, "mean_of_the_two_faces'_work_functions_eV": 5.02, "adsorption_energy_eV_per_atom": -1.67}, "RPBE": {"lengths_scaled_by": 1.0272, "ballistic_conductance_along": {"[1-10]": {"in_quanta_of_2e2_over_h_per_nm_of_width": 9.69, "per_area_of_the_cross_section_per_fOhm_m2": 0.643, "the_bulk's_per_fOhm_m2": 1.12, "over_the_bulk's": 0.575, "over_the_bare_film's": 0.562, "quanta_with_the_chemical_potential_shifted_by_eV": {"-0.2": 8.09, "-0.1": 8.8, "+0.1": 10.1, "+0.2": 10.3}, "conductivity_over_the_bulk's_if_all_states_had_one_lifetime": 0.387}, "[001]": {"in_quanta_of_2e2_over_h_per_nm_of_width": 9.17, "per_area_of_the_cross_section_per_fOhm_m2": 0.608, "the_bulk's_per_fOhm_m2": 1.05, "over_the_bulk's": 0.578, "over_the_bare_film's": 0.68, "quanta_with_the_chemical_potential_shifted_by_eV": {"-0.2": 8.61, "-0.1": 9.05, "+0.1": 10.1, "+0.2": 10.7}, "conductivity_over_the_bulk's_if_all_states_had_one_lifetime": 0.325}}, "density_of_states_at_the_chemical_potential_per_eV_and_atom_of_the_conductor": 0.343, "the_bulk's_density_of_states": 0.309, "mean_of_the_two_faces'_work_functions_eV": 4.79, "adsorption_energy_eV_per_atom": -1.26}}, "agreement_on_the_conductance_per_area": {"[1-10]": {"range_across_methods_as_percent_of_their_mean": 4, "it_is": "below the bulk's in every method"}, "[001]": {"range_across_methods_as_percent_of_their_mean": 4, "it_is": "below the bulk's in every method"}}, "inside_the_film": {"about": "In r²SCAN. The shares of the conductance along [1-10] weigh each state by its projections on the atoms' spheres, which favour d orbitals.", "layers": 9, "spacings_of_the_top_layers_in_the_bulk_and_here_A": [[1.264, 1.241], [1.264, 1.268], [1.264, 1.27]], "the_cover": {"atoms_per_nm2": 5.5, "height_over_the_conductor's_highest_atom_A": 0.69, "bonds_within_1.25_times_its_shortest_A": {"Cu": [1.84, 1.84, 2.03]}, "percent_of_the_conductance": 4.6}, "percent_of_the_conductance_by_layer_from_the_top": [["Cu2", 9.3], ["Cu2", 8.9], ["Cu2", 10.2], ["Cu2", 10.7], ["Cu2", 11.9], ["Cu2", 11.5], ["Cu2", 11.3], ["Cu2", 11.5], ["Cu2", 10.2]]}, "structure_in_r²SCAN": {"repeat_A": [[2.5284, 3.5756, 0.0], [-2.5284, 3.5756, 0.0]], "currents'_directions": {"[1-10]": [1.0, 0.0, 0.0], "[001]": [0.0, 1.0, 0.0]}, "atoms_A": [["Cu", 0.044, 0.025, 7.575], ["Cu", 1.309, 1.813, 8.717], ["Cu", 0.046, 0.024, 10.031], ["Cu", 1.309, 1.813, 11.288], ["Cu", 0.041, 0.025, 12.556], ["Cu", 1.309, 1.801, 13.844], ["Cu", 0.039, 0.023, 15.091], ["Cu", 1.309, 1.865, 16.421], ["Cu", -0.02, 0.026, 17.6], ["Cu", 0.046, 3.6, 7.575], ["Cu", 1.309, 5.385, 8.713], ["Cu", 0.044, 3.599, 10.031], ["Cu", 1.309, 5.388, 11.274], ["Cu", 0.049, 3.6, 12.556], ["Cu", 1.309, 5.395, 13.798], ["Cu", 0.051, 3.598, 15.091], ["Cu", 1.309, 5.39, 16.297], ["Cu", 0.11, 3.601, 17.6], ["O", 1.309, 1.096, 18.294]]}, "run_times": ["r²SCAN relaxation of a bulk crystal, in VASP (1 atoms): 18 s on 16 vCPUs (AMD EPYC).", "r²SCAN bands of a bulk crystal, in VASP (1 atoms): 175 s on 16 vCPUs (AMD EPYC).", "PBEsol relaxation of a bulk crystal, in VASP, 2 runs (1 atoms): 5 to 10 s each on 16 vCPUs (AMD EPYC).", "PBEsol bands of a bulk crystal, in VASP (1 atoms): 83 s on 16 vCPUs (AMD EPYC).", "RPBE relaxation of a bulk crystal, in VASP, 2 runs (1 atoms): 6 to 14 s each on 16 vCPUs (AMD EPYC).", "RPBE bands of a bulk crystal, in VASP (1 atoms): 78 s on 16 vCPUs (AMD EPYC).", "PBEsol relaxation of a film, in VASP, 10 runs (9 to 19 atoms): 172 to 4,951 s each on 16 vCPUs (AMD EPYC, Intel Xeon).", "r²SCAN relaxation of a film, in VASP, 3 runs (9 to 19 atoms): 713 to 1,450 s each on 16 vCPUs (AMD EPYC, Intel Xeon).", "r²SCAN single point of a film, in VASP, 7 runs (9 to 19 atoms): 549 to 3,536 s each on 16 vCPUs (AMD EPYC, Intel Xeon).", "r²SCAN bands of a film, in VASP, 2 runs (9 to 19 atoms): 3,380 to 3,514 s each on 16 vCPUs (AMD EPYC, Intel Xeon).", "r²SCAN single point of a bulk crystal, in VASP (1 atoms): 209 s on 16 vCPUs (AMD EPYC).", "PBEsol bands of a film, in VASP, 2 runs (9 to 19 atoms): 1,898 to 1,961 s each on 16 vCPUs (AMD EPYC).", "PBEsol single point of a bulk crystal, in VASP (1 atoms): 167 s on 16 vCPUs (AMD EPYC).", "RPBE bands of a film, in VASP, 2 runs (9 to 19 atoms): 1,063 to 2,398 s each on 16 vCPUs (AMD EPYC).", "RPBE single point of a bulk crystal, in VASP (1 atoms): 144 s on 16 vCPUs (AMD EPYC).", "PBEsol relaxation of a film, in VASP, which ended unfinished (19 atoms): 5,666 s on 16 vCPUs (Intel Xeon).", "r²SCAN relaxation of a molecule, in VASP, 2 runs (2 atoms): 24 to 63 s each on 16 vCPUs (AMD EPYC).", "r²SCAN single point of a molecule, in VASP (2 atoms): 34 s on 16 vCPUs (AMD EPYC).", "PBEsol single point of a film, in VASP (9 atoms): 375 s on 16 vCPUs (AMD EPYC).", "PBEsol relaxation of a molecule, in VASP, 2 runs (2 atoms): 14 to 30 s each on 16 vCPUs (AMD EPYC).", "PBEsol single point of a molecule, in VASP (2 atoms): 14 s on 16 vCPUs (AMD EPYC).", "RPBE single point of a film, in VASP (9 atoms): 619 s on 16 vCPUs (AMD EPYC).", "RPBE relaxation of a molecule, in VASP, 2 runs (2 atoms): 17 to 28 s each on 16 vCPUs (AMD EPYC).", "RPBE single point of a molecule, in VASP (2 atoms): 13 s on 16 vCPUs (AMD EPYC)."]}